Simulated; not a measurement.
{"material": "amorphous Hf₅₉Sr₂₄Si₁₀Zr₇ oxide", "family": "amorphous high-κ oxides", "design": {"base": "Hf", "second": "Si", "second_percent": 10, "third": "Sr", "third_percent": 24, "fourth": "Zr", "fourth_percent": 7, "nitrogen": 0}, "nominal_atomic_percent": {"Hf": 21.38, "O": 63.77, "Si": 3.62, "Sr": 8.7, "Zr": 2.54}, "method": "One cell of this glass, which learned potentials quenched from the melt and DFT then relaxed. One cell's values scatter about the glass's. Springs kept the hot anions from pairing. So fast a quench leaves more disorder than a real glass has, and the composition may really crystallise or unmix. VASP then calculated the cells in r²SCAN+rVV10 at one k-point, without spin. A cell counts as relaxed if no force is over 0.15 eV/Å. A learned potential proposes how the ions follow a strain or a field, and directions in which it slides are pinned. That can leave one cell's modulus a fifth too high. The moduli are Voigt's averages, an upper bound. Neighbours are counted within 1.32 times the cation's usual distance to its three nearest anions, and their means are over the cations. The mean bond length averages each kind of bond's median. The formation energy is from the elements' crystals and molecules, whose runs had their own cutoff and k-meshes, with no correction. The electrons' responses are plain r²SCAN's. The spectrum is of independent electrons on a finer mesh, with the empty bands raised by HSE06's shift. Tauc's line is fitted where α is 30,000 to 200,000 per cm, and no gap is given where it ends well below the cells' lowest transitions. The index is at 633 nm, from ε∞ in a finite field, with that spectrum's dispersion.", "check_against_measurements": {"summary": "Against measurements on dense films and bulk glasses of oxides and oxynitrides, this method's mean error, and its root-mean-square error in a change, were: density 1% low and 5% (45 cases); Young's modulus 18% low and 21% (29 cases); index 1% high and 3% (34 cases); dielectric constant κ 3% low and 37% (76 cases); Tauc gap 13% low and 23% (31 cases, and 1 with no value). Over amorphous materials of all sorts, they were 1% high and 2% for 50 bond lengths, and 1% high and 13% for 53 coordination numbers. No formation energy or thermal conductivity was compared.", "properties": {"density": {"bar": "met", "least_change_taken_as_resolved": "12%"}, "Young's modulus": {"bar": "missed, with an error in a change of 21% (23% among films), against a bar of 11% and 64% for predicting no change", "least_change_taken_as_resolved": "26%"}, "refractive index": {"bar": "missed, with an error in a change of 4.1% among films, against a bar of 3.5% and 19% for predicting no change", "least_change_taken_as_resolved": "7%"}, "dielectric constant κ": {"bar": "missed, with an error in a change of 37% (45% among films), against a bar of 15% and 90% for predicting no change", "least_change_taken_as_resolved": "57%"}, "Tauc gap": {"bar": "missed, with an error in a change of 23%, against a bar of 9% and 39% for predicting no change", "least_change_taken_as_resolved": "26%"}, "mean bond length": {"bar": "missed, with an error in a change of 2.7% among films, against a bar of 2% and 22% for predicting no change", "least_change_taken_as_resolved": "4%"}, "mean coordination number": {"bar": "missed, with an error in a change of 13% (15% among films), against a bar of 10% and 69% for predicting no change", "least_change_taken_as_resolved": "17%"}}}, "atoms_in_the_cell": {"Hf": 21, "O": 64, "Si": 4, "Sr": 8, "Zr": 3}, "density_g_per_cm3": 6.911, "youngs_modulus_gpa": 85.365, "mean_coordination": 5.944, "mean_bond_length_angstrom": 2.168, "formation_energy_ev_per_atom": -3.569, "static_dielectric_constant": 13.926, "refractive_index": 1.918, "tauc_gap_ev": 5.553, "bulk_modulus_gpa": 79.093, "shear_modulus_gpa": 32.332, "electronic_dielectric_constant": 3.58, "hse06_gap_between_levels_at_gamma_ev": 5.342, "failures": [], "structure_from_the_learned_potential": {"cubic_cell_side_angstrom": 11.236, "positions_angstrom": {"Hf": [[1.142, 8.363, 9.524], [10.365, 5.727, 11.215], [7.824, 1.142, 8.27], [0.253, 5.961, 3.433], [6.31, 6.795, 4.68], [0.887, 4.886, 8.809], [0.632, 1.279, 6.848], [5.7, 9.63, 6.088], [8.941, 11.148, 5.495], [3.606, 7.767, 3.491], [10.082, 9.145, 1.105], [4.785, 4.395, 10.06], [4.593, 1.506, 6.841], [7.916, 4.523, 9.723], [6.957, 9.57, 10.716], [10.556, 2.174, 9.828], [9.794, 9.94, 8.647], [4.237, 7.73, 11.196], [3.727, 6.697, 7.517], [5.987, 4.304, 6.613], [3.792, 9.818, 8.781]], "O": [[1.897, 5.894, 7.264], [9.384, 7.328, 0.573], [0.262, 10.566, 1.699], [6.664, 1.741, 1.569], [10.845, 8.232, 8.111], [4.604, 3.122, 5.668], [5.16, 10.921, 7.679], [5.046, 10.886, 0.925], [6.454, 3.173, 10.265], [0.837, 1.155, 9.02], [6.057, 8.21, 0.729], [0.296, 1.829, 2.75], [0.495, 2.72, 5.334], [3.998, 2.778, 11.234], [6.408, 5.712, 10.31], [7.129, 4.98, 5.119], [2.576, 4.105, 9.502], [8.321, 9.965, 1.047], [2.623, 9.256, 4.484], [4.832, 5.151, 8.162], [6.797, 0.278, 9.957], [1.99, 6.624, 4.098], [3.675, 0.256, 10.068], [3.401, 8.54, 1.709], [5.273, 8.889, 9.741], [10.291, 4.092, 3.657], [10.93, 9.395, 10.5], [1.79, 1.177, 0.581], [1.52, 4.099, 3.357], [4.676, 5.986, 5.795], [7.592, 4.909, 7.739], [9.483, 0.457, 9.454], [10.176, 6.592, 5.011], [8.79, 2.785, 9.09], [10.751, 10.806, 6.945], [0.076, 3.306, 7.884], [4.183, 0.041, 5.304], [8.29, 8.818, 9.506], [0.208, 3.863, 10.618], [5.105, 6.426, 3.093], [4.12, 8.593, 7.031], [6.971, 10.861, 5.214], [6.571, 2.304, 7.114], [8.153, 10.521, 7.5], [10.52, 7.955, 2.93], [8.767, 4.556, 0.424], [4.503, 2.468, 8.679], [5.244, 8.697, 4.323], [2.953, 0.055, 2.916], [7.988, 7.417, 3.616], [8.93, 0.714, 3.737], [2.596, 1.641, 7.318], [0.797, 6.471, 10.13], [1.906, 9.605, 8.146], [0.426, 5.806, 1.528], [10.395, 1.514, 0.518], [2.654, 9.263, 10.755], [9.759, 5.499, 9.238], [1.514, 0.185, 5.304], [6.794, 7.944, 6.304], [4.0, 5.75, 0.195], [9.522, 9.157, 5.092], [3.212, 7.439, 9.303], [9.232, 1.589, 6.643]], "Si": [[2.812, 10.881, 4.481], [0.385, 0.905, 1.39], [0.334, 3.06, 3.77], [9.447, 7.835, 4.19]], "Sr": [[7.141, 6.276, 1.411], [2.204, 4.192, 0.951], [8.815, 2.509, 2.122], [9.401, 3.906, 6.185], [0.755, 8.93, 6.002], [6.701, 10.854, 2.828], [2.683, 4.374, 5.407], [8.595, 7.151, 7.695]], "Zr": [[2.745, 1.947, 9.508], [5.647, 1.486, 11.207], [3.082, 10.706, 0.97]]}}, "structure_relaxed_by_dft": {"cubic_cell_side_angstrom": 11.208, "positions_angstrom": {"Hf": [[1.146, 8.338, 9.494], [10.35, 5.704, 11.201], [7.79, 1.123, 8.25], [0.266, 5.941, 3.437], [6.294, 6.791, 4.658], [0.845, 4.888, 8.792], [0.619, 1.26, 6.837], [5.73, 9.616, 6.099], [8.932, 11.114, 5.472], [3.601, 7.76, 3.487], [10.053, 9.126, 1.102], [4.751, 4.39, 10.021], [4.595, 1.51, 6.819], [7.889, 4.506, 9.7], [6.926, 9.552, 10.717], [10.518, 2.162, 9.796], [9.771, 9.906, 8.629], [4.226, 7.699, 11.172], [3.699, 6.697, 7.484], [5.965, 4.308, 6.585], [3.795, 9.805, 8.764]], "O": [[1.857, 5.905, 7.259], [9.36, 7.307, 0.582], [0.281, 10.523, 1.708], [6.619, 1.727, 1.56], [10.819, 8.195, 8.093], [4.587, 3.123, 5.645], [5.185, 10.918, 7.678], [5.059, 10.81, 0.878], [6.427, 3.173, 10.23], [0.825, 1.124, 8.996], [6.043, 8.174, 0.744], [0.318, 1.831, 2.736], [0.47, 2.72, 5.339], [3.982, 2.775, 11.199], [6.378, 5.712, 10.264], [7.112, 4.975, 5.087], [2.554, 4.092, 9.461], [8.297, 9.953, 1.057], [2.625, 9.249, 4.466], [4.795, 5.142, 8.124], [6.796, 0.282, 9.928], [2.001, 6.611, 4.103], [3.679, 0.275, 10.044], [3.387, 8.532, 1.701], [5.261, 8.862, 9.725], [10.244, 4.075, 3.636], [10.906, 9.379, 10.472], [1.78, 1.168, 0.565], [1.511, 4.098, 3.384], [4.66, 5.994, 5.769], [7.565, 4.903, 7.717], [9.45, 0.454, 9.419], [10.159, 6.57, 4.998], [8.751, 2.773, 9.06], [10.724, 10.75, 6.92], [0.068, 3.275, 7.882], [4.179, 0.047, 5.308], [8.257, 8.801, 9.495], [0.207, 3.841, 10.611], [5.099, 6.43, 3.063], [4.144, 8.59, 7.027], [6.954, 10.883, 5.2], [6.57, 2.312, 7.075], [8.122, 10.467, 7.466], [10.516, 7.941, 2.918], [8.741, 4.539, 0.418], [4.505, 2.475, 8.654], [5.244, 8.693, 4.326], [2.985, 0.094, 2.905], [7.975, 7.398, 3.587], [8.935, 0.703, 3.708], [2.591, 1.65, 7.303], [0.802, 6.46, 10.126], [1.913, 9.571, 8.102], [0.44, 5.785, 1.529], [10.352, 1.492, 0.518], [2.649, 9.244, 10.707], [9.774, 5.461, 9.202], [1.507, 0.205, 5.28], [6.801, 7.918, 6.29], [3.965, 5.723, 0.204], [9.492, 9.128, 5.081], [3.211, 7.41, 9.279], [9.237, 1.568, 6.638]], "Si": [[2.815, 10.874, 4.467], [0.381, 0.894, 1.385], [0.318, 3.05, 3.77], [9.433, 7.811, 4.167]], "Sr": [[7.117, 6.24, 1.412], [2.201, 4.125, 0.984], [8.764, 2.506, 2.111], [9.349, 3.879, 6.169], [0.757, 8.885, 5.972], [6.646, 10.821, 2.829], [2.649, 4.337, 5.448], [8.574, 7.134, 7.685]], "Zr": [[2.72, 1.954, 9.465], [5.619, 1.483, 11.152], [3.083, 10.673, 0.964]]}}, "run_times": ["melt and quench on the learned potential PET-MAD-S 1.6 (with VASP's single points, to correct its pressure), 6 runs (99 to 102 atoms): 9,502 to 14,158 s each on 4 vCPUs (AMD EPYC).", "r²SCAN+rVV10 relaxation in VASP, 6 runs (99 to 102 atoms): 483 to 1,127 s each on 16 vCPUs (AMD EPYC, Intel Xeon).", "r²SCAN response to a field in VASP, 4 runs (99 to 102 atoms): 1,187 to 2,772 s each on 16 vCPUs (AMD EPYC, Intel Xeon).", "r²SCAN+rVV10 force constants in VASP, 4 runs (99 to 102 atoms): 537 to 1,228 s each on 16 vCPUs (AMD EPYC, Intel Xeon).", "r²SCAN+rVV10 elastic constants in VASP, 6 runs (99 to 102 atoms): 1,056 to 2,121 s each on 16 vCPUs (AMD EPYC, Intel Xeon).", "HSE06 levels in VASP, 4 runs (99 to 102 atoms): 296 to 408 s each on 16 vCPUs (AMD EPYC, Intel Xeon).", "r²SCAN optical spectrum in VASP, 4 runs (99 to 102 atoms): 547 to 821 s each on 16 vCPUs (AMD EPYC, Intel Xeon)."]}